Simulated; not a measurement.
{"formula": "Ca2PtAg", "space_group": "Fm-3m", "property": "relaxed structure and formation energy", "method": {"name": "r²SCAN", "program": "our DFT code", "known_error": "On alloys and other crystals with few anions or none in our tests, it missed measured formation enthalpies by 0.05 eV per atom and volumes by 1.5% on average. Its competing phases and elements may have used any of our builds. Put on one zero, their energies agreed within 0.13 meV per atom in nine of ten, but about one magnetic run in fifty ended in another state."}, "notes": ["A learned potential took the relaxation's first steps, and DFT finished it. No distortion of lower symmetry was looked for, except any that an order of spins or orbitals brings, so the crystal may be unstable against one.", "The values with spin–orbit coupling rest on a further run, with no atom moved. All the others leave it out. In our tests on six compounds, our DFT code and VASP differed by 0.01 eV per atom on average in the coupling's effect on the formation energy.", "The hull is built from a list of measured and predicted phases of these elements, in the same method. Most of those were relaxed by a learned potential and then loosely by DFT, which in a few left the potential's cell as it was.", "In our tests the cohesive energies of 22 transition metals missed by 0.4 eV per atom on average, and a compound carries its elements' errors in proportion.", "The states at the Fermi level are averaged over about 0.1 eV.", "The formation energy is relative to fcc Ca, fcc Pt and fcc Ag."], "structure": {"cell": {"a": 7.117}, "sites": [["Ca", "8c", 0.25, 0.25, 0.25], ["Pt", "4a", 0, 0, 0], ["Ag", "4b", 0.5, 0.5, 0.5]], "relaxed_in": "r²SCAN", "before_relaxation": {"source": "a calculated one from the Alexandria database", "space_group": "Fm-3m", "cell": {"a": 7.174}, "sites": [["Ca", "8c", 0.25, 0.25, 0.25], ["Pt", "4a", 0, 0, 0], ["Ag", "4b", 0.5, 0.5, 0.5]]}}, "values": {"formation_energy_eV_per_atom": -0.636, "energy_above_hull_meV_per_atom": 39, "cohesive_energy_eV_per_atom": 3.82, "band_gap_eV": 0.0, "states_at_fermi_level_per_eV_per_atom": 0.53, "unenhanced_sommerfeld_coefficient_mJ_per_K2_per_mol_of_atoms": 1.25, "density_g_per_cm3": 7.06, "volume_Å3_per_atom": 22.53, "magnetic_order": "none", "formation_energy_with_spin_orbit_eV_per_atom": -0.606, "band_gap_with_spin_orbit_eV": 0.0, "states_at_fermi_level_with_spin_orbit_per_eV_per_atom": 0.56, "dimensions_of_bonding": 3, "is_polar": false, "nearest_neighbours_Å": {"Ca–Ag": 3.08, "Ca–Pt": 3.08}, "neighbours": {"Ca": "4 Ag at 3.08 Å, 4 Pt at 3.08 Å and 6 Ca at 3.56 Å", "Pt": "8 Ca at 3.08 Å and 6 Ag at 3.56 Å", "Ag": "8 Ca at 3.08 Å and 6 Pt at 3.56 Å"}, "lowest_mixture_of_other_formulas": [{"formula": "Ca3Pt2", "space_group": "R-3", "share_of_atoms": 0.625, "formation_energy_eV_per_atom": -0.911, "structure_is_from": "the Materials Project"}, {"formula": "CaAg2", "space_group": "Imma", "share_of_atoms": 0.375, "formation_energy_eV_per_atom": -0.28, "structure_is_from": "the Materials Project"}], "energy_above_that_mixture_meV_per_atom": 38}, "notes_on_the_results": {"notes": ["The crystal lies 39 meV per atom above another structure of this formula, one from Alexandria in space group P2_1/m. That structure has a formation energy of −0.675 eV per atom and 24.3 Å³ per atom, and is listed with 8 atoms in its primitive cell. On its own mesh of k-points, that structure's gap is zero in r²SCAN.", "The relaxed crystal is itself among the listed phases, one built by analogy with a form of Mg₂PtAg.", "No lower state came from starting with parallel spins."]}, "run_times": {"relaxation_and_ground_state": ["The learned potential PET-MAD, first guess at the structure, which DFT may not use (4 atoms): 14 s on 4 vCPUs (Intel Xeon).", "Our DFT code, r²SCAN single point, 4 runs (4 atoms): from 4 s (7×7×7 k-mesh, light settings) to 8 s (5×5×5 k-mesh, spin-polarised) on 4 vCPUs (AMD EPYC), summing to 22 s.", "Our DFT code, r²SCAN relaxation, 2 runs (4 atoms, 4 steps): 6 s (432 k-points) and 13 s (13×13×13 k-mesh) on 4 vCPUs (AMD EPYC).", "Our DFT code, r²SCAN single point with band energies (4 atoms, 8×8×8 k-mesh, bands at 96 k-points): 7 s on 4 vCPUs (AMD EPYC).", "Our DFT code, r²SCAN single point with density of states (4 atoms, 12×12×12 k-mesh): 8 s on 4 vCPUs (AMD EPYC).", "Our DFT code, r²SCAN+SOC single point with density of states (4 atoms, 12×12×12 k-mesh): 10 s on 16 vCPUs (Intel Xeon).", "Together these used 7.3 vCPU-minutes."]}}